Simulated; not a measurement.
{"formula": "CeCu2P2", "space_group": "P-3m1", "property": "effective masses", "method": {"name": "r²SCAN without spin–orbit coupling or phonons, as the bare bands' conductivity masses, averaged over each edge's carriers at 300 K", "program": "The DFT code and BoltzTraP2 26.3.1"}, "notes": ["A carrier's mass is the harmonic mean over directions.", "The distance to the next band is the least at one k-point, among the states within 0.1 eV of the edge.", "Spin–orbit coupling splits a degenerate valence top, and can make the holes' density-of-states mass lighter.", "Coordinates of k are in the reciprocal axes of the conventional cell.", "The remaining notes are on the crystal's structure and ground state.", "r²SCAN leaves the 4f electron of trivalent Ce at the Fermi level, which can make an insulator a metal. A partly filled 4f shell has several states in r²SCAN, and a calculation can end in one that is up to 0.1 eV per atom above the lowest."], "caution": "Some of these results are doubtful; see the notes after them.", "values": {"electron_mass_mₑ": 6.0, "electron_masses_by_direction_mₑ": {"in the ab plane": 10, "along c": 3.3}, "electron_density_of_states_mass_mₑ": 5.4, "effective_density_of_conduction_states_at_300_K_per_cm3": 3.2e+20, "conduction_bottom_at": "A", "distance_to_the_next_conduction_band_eV": 0.15, "hole_mass_mₑ": 1.2, "hole_masses_by_direction_mₑ": {"in the ab plane": 1.1, "along c": 1.9}, "hole_density_of_states_mass_mₑ": 3.3, "effective_density_of_valence_states_at_300_K_per_cm3": 1.5e+20, "valence_top_at": "Γ", "distance_to_the_next_valence_band_eV": 0.0}, "structure": {"cell": {"a": 3.945, "c": 6.438}, "sites": [["Ce", "1a", 0, 0, 0], ["Cu", "2d", "1/3", "2/3", 0.3688], ["P", "2d", "1/3", "2/3", 0.7355]], "relaxed_in": "r²SCAN", "starting_structure": "a calculated one from the Alexandria database"}, "ground_state": {"method": "r²SCAN", "program": "dft", "energy_above_hull_meV_per_atom": 13, "magnetic_order": "none"}, "notes_on_the_results": {"notes": ["Two bands meet at the valence top, to within 5 meV.", "HSE06 puts the conduction bottom near k = (0.25, 0, 0.4), so the electrons' masses may differ from these.", "The gap of these bands, 0.36 eV, is well under HSE06's with spin–orbit coupling, 0.85, so their edges may be other states than the real ones, or have other shapes.", "The conduction band may be cerium's 4f, which r²SCAN misplaces.", "The remaining notes are on the crystal's structure and ground state.", "The crystal lies 13 meV per atom above another structure of this formula, one from our own calculations in space group Pnma.", "In r²SCAN, a gap as narrow as this crystal's is often half the real one, or less.", "Its Ce comes out tetravalent, with no moment, which is doubtful in a compound without N, O, F or Cl: in our tests Ce was trivalent in all 30 such compounds that had a gap and a measured structure, though most of their formulas ask for that. So the real crystal, if it exists, may have moments on Ce, and then a narrower gap or none, whatever the method's usual error."], "on_the_method": {"known_error": "We have no test on bands as narrow as its electrons', whose masses depend strongly on the functional, and whose real carriers often hop as small polarons."}}, "run_times": {"this_property": ["r²SCAN single point with band energies, 5 runs (5 atoms, 288 k-points): from 5 s (bands at 82 k-points) to 10 s (bands at 287 k-points) on 4 vCPUs (AMD EPYC), summing to 39 s.", "BoltzTraP2, band interpolation and Boltzmann transport (5 atoms, 10 bands, 589 irreducible k-points): 16 s on 4 vCPUs (AMD EPYC).", "Together these used 3.7 vCPU-minutes."]}}